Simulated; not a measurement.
{"formula": "Rb2MgH4", "space_group": "Pnma", "property": "Bader charges", "method": {"name": "r²SCAN, with Bader's analysis of the density", "program": "our DFT code", "known_error": "In our tests on over 100 crystals, our DFT code's and VASP's mean charges of an element differed by 0.01 e in the median, and by about 0.3 e at most, in perchlorates, where our DFT code's match a calculation with all the electrons."}, "notes": ["A Bader charge is not an oxidation state: in a salt it's usually smaller, and in an alloy it also counts how the atoms share the space.", "Our own script averages the atoms' charges, and gives any maximum of the density on a bond between two like atoms of a non-metal or metalloid to those atoms.", "The remaining notes are on the crystal's structure and ground state.", "The gap in r²SCAN is typically 20 to 30% too narrow, by our tests."], "values": {"mean_charges_e": {"Rb": 0.81, "Mg": 1.6, "H": -0.8}, "mean_basin_volumes_Å3": {"Rb": 30.0, "Mg": 7.1, "H": 19.0}}, "structure": {"cell": {"a": 8.136, "b": 6.319, "c": 11.138}, "sites": [["Rb", "4c", 0.009, 0.25, 0.1979], ["Rb", "4c", 0.3462, 0.25, 0.9151], ["Mg", "4c", 0.2762, 0.25, 0.5794], ["H", "4c", 0.188, 0.25, 0.4259], ["H", "4c", 0.5013, 0.25, 0.5801], ["H", "8d", 0.1935, 0.0126, 0.6534]], "relaxed_in": "r²SCAN", "starting_structure": "a calculated one from the Materials Project"}, "ground_state": {"method": "r²SCAN", "program": "our DFT code", "energy_above_hull_meV_per_atom": 27, "magnetic_order": "none"}, "notes_on_the_results": {"notes": ["The remaining notes are on the crystal's structure and ground state.", "The crystal lies 27 meV per atom above another structure of this formula, one built by analogy in space group I4/mmm."]}, "run_times": {"this_property": ["Our DFT code, r²SCAN single point with Bader charges (28 atoms, 72 k-points): 8 s on 16 vCPUs (AMD EPYC)."]}}